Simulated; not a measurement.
{"formula": "MnAl5", "space_group": "P-62m", "property": "optical response and colour of a metal", "method": {"name": "r²SCAN", "program": "dft", "known_error": "In our tests on 21 metals, its reflectance near 633 nm missed the measured one by 4 percentage points in the median, but by 19 to 28 in copper, TiN and AuAl₂, and in an earlier test by 38 in VN."}, "notes": ["The spectrum is that of independent particles, without local fields or spin–orbit coupling. The free electrons' damping isn't calculated, but taken as 0.1 eV. The transitions between bands are smeared by 0.1 eV, and their lifetimes, which would smooth peaks and dips, are left out.", "A reflectance is a flat surface's at normal incidence, and the colour is that of its mirror reflection in daylight. They and ε are means over polarisations. The film is free-standing and has that mean ε, and the sunlight is AM1.5G. The sphere is far smaller than the wavelength, and a value for a range is a mean over photon energy.", "These are the figures of the magnetic order that is given, and can change much with that order. The plasma energy and colour can be far off if the moments are false. Its magnetic order, with its orbitals, has less symmetry than the structure, and so adds to any difference between polarisations. Domains, or warmth, would average that part out.", "The lowest plasmon is taken as the first energy at which ε₁ rises through zero with an ε₂ under 2, or under 5 if that zero is sharp. The strongest peak of energy loss can lie far higher. Over 8 eV ε₁ often grazes zero, so the plasmon can be many eV wide, and another zero could have counted. Its energy hasn't been tested against measurement.", "The remaining notes are on the crystal's structure and ground state.", "r²SCAN can give a metal moments that are too large, or that the real one lacks, and can choose the wrong order."], "caution": "The crystal's structure or ground state is in some doubt; see the notes after the results.", "values": {"unscreened_plasma_energy_of_free_electrons_eV": 4.11, "polarisation_of_plasmon_and_onset": "along c", "lowest_plasmon_eV": 16.95, "interband_onset_eV": null, "reflectance_percent": {"450 nm": 70, "550 nm": 72, "633 nm": 73, "650 nm": 73}, "permittivity_at_633_nm": {"ε1": -17, "ε2": 47}, "interband_ε2": {"0.5 eV": 84, "0.75 eV": 62, "1 eV": 70, "1.25 eV": 69, "1.5 eV": 77, "2 eV": 46, "3 eV": 23, "5 eV": 6.5}, "plasmonic_quality_−ε1/ε2_at_633_nm": 0.37, "colour_CIELAB": {"L*": 88, "a*": 1, "b*": 1, "C*": 1}, "sunlight_absorbed_by_an_opaque_piece_percent": 29, "daylight_through_a_10_nm_film_percent": 9, "width_of_hyperbolic_range_eV": null, "absorption_of_a_small_sphere_in_water_um2_per_um3": {"400 to 700 nm": 7.1, "700 to 1350 nm": 1.9}, "mean_interband_ε2_from_800_to_2500_nm": 70}, "structure": {"cell": {"a": 4.754, "c": 4.561}, "sites": [["Mn", "1a", 0, 0, 0], ["Al", "2c", "1/3", "2/3", 0], ["Al", "3g", 0.3209, 0, 0.5]], "relaxed_in": "r²SCAN", "starting_structure": "a calculated one from the Alexandria database"}, "ground_state": {"method": "r²SCAN", "program": "dft", "energy_above_hull_meV_per_atom": 62, "magnetic_order": "antiferromagnetic"}, "notes_on_the_results": {"notes": ["The free electrons' plasma energy is 4.11 eV (4.0 across c and 4.4 along c). The plasmon is given for light polarised along c, where the crystal conducts best. That polarisation's ε₁ first rises through zero at 0.68 eV, but with an ε₂ of 80 that is too damped to count as a plasmon. The lowest zero that is sharp, or has little loss, is the plasmon at 16.95 eV.", "Up to 8 eV, the mean ε₂ of the transitions between bands has a local peak of 79 at 1.4 eV. For light polarised along c, the ε₂ of the transitions between bands is already over 1 at 0.3 eV, the lowest energy that is looked at, so no onset is given. A clear window, in which it stays under 1 just above the plasmon, is looked for only where the plasmon lies under 5 eV.", "The absorption of a small sphere of it in water has no strong, clear peak between 0.5 and 5 eV, but rises to 37 μm² per μm³ by 5 eV. The sphere's plasmon needs ε₁ near −3.5 and a small ε₂.", "From 0.36 eV to 0.74 eV, ε₁ is negative for one polarisation and positive for another, and that is the widest of several such stretches. But to count as hyperbolic it has to be larger in size than ε₂ in both, and no such range is 0.05 eV wide. Within that stretch it comes nearest at 0.53 eV, where ε is −4.4 + 83i across c and −18 + 106i along c.", "The order of its spins splits polarisations that the structure makes alike, so its contrast between polarisations and any hyperbolic range may owe something to that order, and aren't given as values.", "The remaining notes are on the crystal's structure and ground state.", "A non-collinear magnetic order, of which none was calculated, is likely to be lower.", "In its magnetic order, a distortion strains the crystal by up to 0.5% and shifts atoms by up to 0.01 Å, which is averaged out in the structure that is given."]}, "run_times": {"this_property": ["r²SCAN single point with independent-particle optics (12 atoms, 540 k-points, 65 empty bands, spin-polarised): 19 min on 16 vCPUs (AMD EPYC)."]}}